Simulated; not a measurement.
{"series": "Permittivity and gap: perovskite SrMO₃ with 6 Sn for M in 8 formula units, with its cations in a quasi-random order, stress-free", "what_changes": "M", "about": "These values are gathered from the members' own records, and the series may have further members that aren't given here. A pair of members is compared in the methods that have both. The methods disagree on it if two put it in opposite orders, each by more than any stated margin, and it's otherwise too close to tell if one is within that margin. Signs are counted likewise. A percentage is null where the mean size is within the margin. Agreement between methods doesn't show that they're right.", "quantities": [{"quantity": "1000 over the mean static permittivity", "methods_and_checks": [{"for": ["Hf", "Zr"], "about": "DFT in VASP at 0 K, in small ordered cells, from structures that the learned potential PET-MAD proposed. Each functional has its own relaxations. A ferroelectric cell's permittivity is that of one frozen domain. So a dopant or strain that makes it more polar can lower it here, and yet raise it at room temperature, by bringing the Curie point nearer. No such permittivity has a check against measurements. Of the checks against measurements that bear on such cells, r²SCAN+rVV10 passed 2 and missed 1, as the members' records say. It missed the check of changes with doping and alloying. A doped cell is one arrangement in one shape of cell, either of which can decide the sign of a change."}, {"for": ["Ti"], "about": "DFT in VASP at 0 K, in small ordered cells, from structures that the learned potential PET-MAD proposed. Each functional has its own relaxations. A ferroelectric cell's permittivity is that of one frozen domain. So a dopant or strain that makes it more polar can lower it here, and yet raise it at room temperature, by bringing the Curie point nearer. No such permittivity has a check against measurements. Of the checks against measurements that bear on such cells, r²SCAN+rVV10 passed 2 and missed 1, as the members' records say. It missed the check of changes with doping and alloying. A doped cell is one arrangement in one shape of cell, either of which can decide the sign of a change. Undoped SrTiO₃ is slightly ferroelectric here in r²SCAN+rVV10 and PBEsol, but not in the LDA, so a change that undoes this can raise its permittivity. The real crystal isn't polar even when cold, because of its ions' quantum motion, which is left out here."}], "members": [{"member": "Hf", "note": "As the cell repeats, its remaining Hf atoms form endless rows of sites under 4 Å apart.", "r²SCAN+rVV10": 55.6, "PBEsol": 52.1, "LDA": 55.6}, {"member": "Ti", "note": "As the cell repeats, its remaining Ti atoms form endless rows of sites under 4 Å apart. By formal charges, its ions' shifts give a polarisation in µC/cm² of 4.6 in r²SCAN+rVV10, 5 in PBEsol and 4 in the LDA.", "r²SCAN+rVV10": 43.5, "PBEsol": 41.8, "LDA": 42.6}, {"member": "Zr", "note": "As the cell repeats, its remaining Zr atoms form endless rows of sites under 4 Å apart.", "r²SCAN+rVV10": 53.5, "PBEsol": 50.2, "LDA": 54.3}], "agreement": {"margin": 0.6, "all methods": {"on_each_member's_sign": {"agree": 3, "disagree": 0}, "on_each_pair's_order": {"agree": 3, "disagree": 0}}, "PBEsol against r²SCAN+rVV10": {"on_each_member's_sign": {"agree": 3, "disagree": 0}, "on_each_pair's_order": {"agree": 3, "disagree": 0}, "mean_difference": -2.83, "mean_absolute_difference_as_percent_of_the_mean_size": 5.6, "mean_absolute_difference_in_changes_between_members_as_percent_of_their_mean_size": 14.9}, "LDA against r²SCAN+rVV10": {"on_each_member's_sign": {"agree": 3, "disagree": 0}, "on_each_pair's_order": {"agree": 3, "disagree": 0}, "mean_difference": -0.0333, "mean_absolute_difference_as_percent_of_the_mean_size": 1.1, "mean_absolute_difference_in_changes_between_members_as_percent_of_their_mean_size": 14.0}}}, {"quantity": "the permittivity between fields of ±1 MV/cm along the most polarisable axis", "methods_and_checks": ["DFT in VASP at 0 K, in small ordered cells, from structures that the learned potential PET-MAD proposed. Each functional has its own relaxations. For such cells it has no check against measurements. A doped cell is one arrangement in one shape of cell, either of which can decide the sign of a change."], "members": [{"member": "Hf", "note": "As the cell repeats, its remaining Hf atoms form endless rows of sites under 4 Å apart.", "r²SCAN+rVV10": 17.9, "PBEsol": 19.7, "LDA": 18.5}, {"member": "Ti", "note": "As the cell repeats, its remaining Ti atoms form endless rows of sites under 4 Å apart.", "r²SCAN+rVV10": 23.6, "PBEsol": 25.2, "LDA": 23.3}, {"member": "Zr", "note": "As the cell repeats, its remaining Zr atoms form endless rows of sites under 4 Å apart.", "r²SCAN+rVV10": 19.6, "PBEsol": 21.4, "LDA": 19.8}], "agreement": {"margin": 0.7, "all methods": {"on_each_member's_sign": {"agree": 3, "disagree": 0}, "on_each_pair's_order": {"agree": 3, "disagree": 0}}, "PBEsol against r²SCAN+rVV10": {"on_each_member's_sign": {"agree": 3, "disagree": 0}, "on_each_pair's_order": {"agree": 3, "disagree": 0}, "mean_difference": 1.73, "mean_absolute_difference_as_percent_of_the_mean_size": 8.5, "mean_absolute_difference_in_changes_between_members_as_percent_of_their_mean_size": 3.5}, "LDA against r²SCAN+rVV10": {"on_each_member's_sign": {"agree": 3, "disagree": 0}, "on_each_pair's_order": {"agree": 3, "disagree": 0}, "mean_difference": 0.167, "mean_absolute_difference_as_percent_of_the_mean_size": 1.8, "mean_absolute_difference_in_changes_between_members_as_percent_of_their_mean_size": 15.8}}}, {"quantity": "the gap, in eV", "methods_and_checks": ["DFT in VASP at 0 K, in small ordered cells, from structures that the learned potential PET-MAD proposed. Each functional has its own relaxations, but for the hybrids and any G₀W₀, which are on the r²SCAN+rVV10 structures. Of the checks against measurements that bear on such cells, HSE06 passed 1 and missed none, as the members' records say. A doped cell is one arrangement in one shape of cell, either of which can decide the sign of a change."], "members": [{"member": "Hf", "note": "As the cell repeats, its remaining Hf atoms form endless rows of sites under 4 Å apart.", "r²SCAN+rVV10": 3.35, "PBEsol": 2.61, "LDA": 2.87, "HSE06": 4.33, "dielectric-dependent hybrid": 4.88}, {"member": "Ti", "note": "As the cell repeats, its remaining Ti atoms form endless rows of sites under 4 Å apart.", "r²SCAN+rVV10": 3.32, "PBEsol": 2.61, "LDA": 2.87, "HSE06": 4.32, "dielectric-dependent hybrid": 4.73}, {"member": "Zr", "note": "As the cell repeats, its remaining Zr atoms form endless rows of sites under 4 Å apart.", "r²SCAN+rVV10": 3.33, "PBEsol": 2.6, "LDA": 2.86, "HSE06": 4.33, "dielectric-dependent hybrid": 4.85}], "agreement": {"margin": 0.02, "all methods": {"on_each_member's_sign": {"agree": 3, "disagree": 0}, "on_each_pair's_order": {"agree": 0, "disagree": 0, "too_close_to_tell": 3}}, "PBEsol against r²SCAN+rVV10": {"on_each_member's_sign": {"agree": 3, "disagree": 0}, "on_each_pair's_order": {"agree": 0, "disagree": 0, "too_close_to_tell": 3}, "mean_difference": -0.727, "mean_absolute_difference_as_percent_of_the_mean_size": 21.8, "mean_absolute_difference_in_changes_between_members_as_percent_of_their_mean_size": 100.0}, "LDA against r²SCAN+rVV10": {"on_each_member's_sign": {"agree": 3, "disagree": 0}, "on_each_pair's_order": {"agree": 0, "disagree": 0, "too_close_to_tell": 3}, "mean_difference": -0.467, "mean_absolute_difference_as_percent_of_the_mean_size": 14.0, "mean_absolute_difference_in_changes_between_members_as_percent_of_their_mean_size": 100.0}, "HSE06 against r²SCAN+rVV10": {"on_each_member's_sign": {"agree": 3, "disagree": 0}, "on_each_pair's_order": {"agree": 0, "disagree": 0, "too_close_to_tell": 3}, "mean_difference": 0.993, "mean_absolute_difference_as_percent_of_the_mean_size": 29.8, "mean_absolute_difference_in_changes_between_members_as_percent_of_their_mean_size": 66.7}, "dielectric-dependent hybrid against r²SCAN+rVV10": {"on_each_member's_sign": {"agree": 3, "disagree": 0}, "on_each_pair's_order": {"agree": 1, "disagree": 0, "too_close_to_tell": 2}, "mean_difference": 1.49, "mean_absolute_difference_as_percent_of_the_mean_size": 44.6, "mean_absolute_difference_in_changes_between_members_as_percent_of_their_mean_size": 400.0}}}]}